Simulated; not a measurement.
{"formula": "InAlP2", "space_group": "P-4m2", "property": "point defect", "of": {"defect": "O on P's site"}, "method": {"name": "HSE06 supercell at one k-point, with the atoms relaxed from where r²SCAN left them after a search in PBEsol, and corrected for its size, with r²SCAN's changes of energy in a larger supercell of 96 atoms", "program": "VASP 6.6.1, with our DFT code for the band gap and the permittivities, and pydefect 0.10.1 for the correction", "known_error": "Twenty donors' levels were 0.13 eV from measured ones on average, but the eight deeper than 0.1 eV were 0.3 off and the worst 1.2; those tests had no larger supercell and no relaxation in the hybrid."}, "notes": ["Charges from +1 to −1 were calculated, in a supercell of 48 atoms whose images lie 10.6 Å apart. There, at one mean-value k-point, away from Γ, VASP relaxed ten defect structures with PBEsol, and then, with r²SCAN, the best at each charge that the defect held. A relaxation stops, often at its first step in the second functional, once it is predicted to gain under 4 meV more in the first or 8 meV in the second, and that gain is counted. One that runs out of steps may have up to 50 meV left. The size correction (after Kumagai and Oba) uses a static permittivity of 10.9.", "Only the nearest neighbours are listed, so longer bonds may be left out.", "The remaining notes are on the crystal's structure and ground state.", "The gap in r²SCAN is typically 20 to 30% too narrow, by our tests."], "caution": "The crystal's structure or ground state is in some doubt; see the notes after the results.", "structure": {"cell": {"a": 4.017, "c": 5.693}, "sites": [["In", "1a", 0, 0, 0], ["Al", "1c", 0.5, 0.5, 0.5], ["P", "2g", 0, 0.5, 0.2725]], "relaxed_in": "r²SCAN", "starting_structure": "a calculated one, made by putting other elements into a structure from the Materials Project or the Crystallography Open Database and relaxing it with the learned potential PET-OMat"}, "values": {"host_band_gap_eV": 2.27, "stable_charges": [1, -1], "transition_levels": [{"charges": "+1/-1", "above_valence_band_eV": 1.13, "below_conduction_band_eV": 1.14}]}, "ground_state": {"method": "r²SCAN", "program": "our DFT code", "energy_above_hull_meV_per_atom": 14, "magnetic_order": "none"}, "notes_on_the_results": {"notes": ["VASP then relaxed the perfect cell and three of the defect's structures in HSE06, on the same lattice. The perfect cell's atoms hardly moved. The valence-band top is the perfect cell's highest level, moved by r²SCAN's step from its k-point to the true top, and the gap of 2.3 eV is HSE06's by our DFT code.", "With r²SCAN, VASP also relaxed the states that are stable or nearly so in a larger supercell, of 96 atoms whose images lie 13.9 Å apart, and corrected them likewise. That changed their energies by +0.06 eV at +1, +0.05 eV at 0 and +0.10 eV at −1. HSE06 wasn't run in that cell, and its energies at those charges are given the same changes.", "As the Fermi level rises through the gap, the defect's charge goes from +1 to −1. (+1/−1) lies 1.13 eV above the valence-band top and 1.14 eV below the conduction-band bottom. It takes more than one electron at once (negative U), and there the charge 0 lies 0.13 eV higher.", "Counting from the valence-band top, the study from r²SCAN's energies, in the same gap, has (+1/−1) at 1.05 eV.", "At a charge of +1, it has 2 Al at 1.80 Å, where P had 2 Al at 2.39 Å and 2 In at 2.54 Å (of which 2 In are now 3.19 to 3.33 Å away), and lies 0.5 Å off the site. At a charge of −1, it has 2 Al at 1.76 Å, where P had 2 Al at 2.39 Å and 2 In at 2.54 Å (of which 2 In are now 2.96 to 3.00 Å away), and lies 1.0 Å off the site.", "The defect's own relaxation in HSE06 gained 0.06 eV at +1, 0.05 eV at 0 and 0.02 eV at −1.", "The following capture's numbers are only for information, and aren't settled, since one of its two states isn't counted as stable. At a charge of 0 the defect can capture a hole from the valence-band top, which frees 1.26 eV. The atoms then move, by 7.2 amu^½ Å in mass-weighted distance, and give 0.66 eV to phonons, so the emission peaks at 0.60 eV. Of that relaxation, 0.08 eV is the correction for the cell's size, mostly for the ions' polarisation beyond it. The motion and its forces are only those within the cell. By the forces that set off that motion, the phonons' mean energy is 23 meV, and so the Huang–Rhys factor is 28. That makes the band 0.29 eV wide at half its height in the cold, and 0.45 eV at 300 K. The two states' parabolas cross 0.14 eV up, which is the classical barrier to capture without light. Any error in HSE06's gap passes into these energies. This capture is at the level (+1/0), 1.26 eV above the valence-band top and 1.01 eV below the conduction-band bottom. That isn't among the levels above, since the state at a charge of 0 misses being stable by 0.13 eV where it comes nearest. In that state, with one unpaired electron and 64% of the atoms' spin on two In and one O, it has 2 Al at 1.80 Å, where P had 2 Al at 2.39 Å and 2 In at 2.54 Å (of which 2 In are now 2.89 to 2.98 Å away), and lies 0.6 Å off the site.", "The remaining notes are on the crystal's structure and ground state.", "Another structure of this formula, one from Alexandria in space group I-42d, lies 14 meV per atom below the crystal."]}, "run_times": {"this_property": ["Our DFT code, r²SCAN single point (4 atoms, 96 k-points): 8 s on 4 vCPUs (Intel Xeon Platinum 8259CL).", "Our DFT code, HSE06 single point with band energies (4 atoms, 108 k-points, bands at 2 k-points): 9 s on 16 vCPUs (AMD EPYC).", "Our DFT code, r²SCAN single point with band energies (4 atoms, 245 k-points, bands at 4 k-points): 7 s on 4 vCPUs (AMD EPYC 7R43).", "Our DFT code, r²SCAN DFPT Γ-point phonons, permittivity and Born charges with their ground state (4 atoms, 150 k-points, 700-point k-mesh for the density and further k-points of its own for the field's response): 51 s on 4 vCPUs (Intel Xeon).", "pydefect, finite-size charge corrections, 19 runs: 2 s each on 4 vCPUs (AMD EPYC), summing to 38 s.", "Its runs, timed or not, include those on the perfect crystal, and the semilocal search for the defect's structures."]}}